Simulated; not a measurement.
{"material": "bilayer VF₄", "family": "bilayers of layered halides, oxides and other crystals", "design": {"layer": "VF4"}, "joint": "bilayer VF₄", "method": "Two layers in vacuum, at 0 K, with their atoms and lattice relaxed in r²SCAN+rVV10 (PAW, 500 eV, and 700 eV for the lattice). They are also pressed up to 1.2 Å closer and relaxed again, and the lower minimum is kept. Stiffnesses are those between the layers' centres of mass, with each plane of atoms free to move as a whole, and that for shear is the mean of two directions. The parted layers keep the joint's lattice. Where a crystal has two unlike gaps that alternate, only one is calculated. Band gaps are found on a k-mesh, where any spin–orbit shift is r²SCAN's, and any shift to HSE06 is interpolated from a mesh that may be coarser. Energies and forces have no spin–orbit coupling or dipole correction. No other stacking, magnetic order or charge-density wave is sought.", "check_against_measurements": {"summary": "The gap was compared with those of 43 bulk crystals (Crystallography Open Database), 36 of them with halogens outermost. On the 40 that gave a value it was 0.02 Å too wide on average, and 0.11 Å off in a change between two of them, against 1.0 Å for predicting none. Only three had gaps under 2 Å, which came out about 0.16 Å too narrow, and without them the error is 0.09 Å against 0.46. All but one had at most 8 atoms in a layer's cell, as only half of the list does. The comparison leaves out hydroxides, which are unchecked, and five layers with pnictogens outermost that had been compared earlier, one of which was 1.1 Å wider than its bulk crystal. The stiffnesses were compared with 13 crystals' each, nearly all from a bulk crystal's elastic constants or vibrations, which needn't be a bilayer's. A change in the shear stiffness was off by a factor of 2.3, against 2.7 for predicting none, and one in the normal stiffness by a factor of 2.6, which is no better than predicting none. Without that same pnictogen the factors are 1.5 and 1.9. The work of separation is unchecked.", "properties": {"gap between the layers": {"bar": "met", "least_change_taken_as_resolved": "0.35 Å"}}, "failed": {"normal stiffness": "an error in a change of 0.96 in the logarithm, against a bar of 0.25 and 0.88 for predicting no change"}}, "start": "The layers began as they lie in a measured crystal, of space group 14 (the Crystallography Open Database's entry 1539645; Angewandte Chemie (German Edition) 102, 426, 1990). Their gap began at 1.38 Å. Once relaxed, they were pressed 1.2 Å closer and relaxed again, which led to the same energy, within 0.002 J/m².", "spins": "The spins began parallel. In one layer as it began, they lower the cell's energy by 1.09 eV. The cell's moment is 4.00 μB.", "k_mesh": [11, 10], "values": {"normal_stiffness_GPa_per_nm": 80.4, "breathing_mode_per_cm": 52.9, "breathing_mode_share_of_rigid_motion": 1.0, "shear_stiffness_GPa_per_nm": 38.2, "shear_modes_per_cm": [31.3, 40.7], "gap_between_outermost_nuclei_angstrom": 1.415, "nearest_atoms": "F–F", "nearest_distance_angstrom": 2.87, "work_of_separation_J_per_m2": 0.246, "rigid_pull_angstrom_and_J_per_m2": [[-0.3585, 0.0873], [-0.1785, 0.0169], [0.0015, 0.0], [0.1815, 0.0108], [0.3615, 0.0342], [0.5415, 0.0619], [0.7215, 0.0895], [0.9015, 0.1146], [1.0815, 0.1363]], "one_layer_as_it_lies_in_the_joint": {"method": "HSE06 without spin–orbit coupling", "band_gap_eV": 3.7}, "bilayer": {"method": "HSE06 without spin–orbit coupling", "band_gap_eV": 3.65}}, "structure_before_relaxing": {"lattice_angstrom": [[5.17, 0.0, 0.0], [0.0, 5.34, 0.0], [0.0, 0.0, 22.68]], "symbols": ["V", "F", "V", "F", "F", "F", "F", "F", "F", "F", "V", "F", "V", "F", "F", "F", "F", "F", "F", "F"], "positions_angstrom": [[0.0, 0.0, 9.016], [0.444, 5.277, 7.38], [2.585, 2.67, 9.016], [1.539, 1.1, 9.362], [4.124, 1.57, 8.67], [4.726, 0.063, 10.652], [3.631, 4.24, 8.67], [1.046, 3.77, 9.362], [2.141, 2.607, 7.38], [3.029, 2.733, 10.652], [0.0, 2.629, 13.664], [0.444, 2.566, 12.028], [2.585, 5.299, 13.664], [1.539, 3.729, 14.01], [4.124, 4.199, 13.318], [4.726, 2.692, 15.3], [3.631, 1.529, 13.318], [1.046, 1.059, 14.01], [2.141, 5.236, 12.028], [3.029, 0.022, 15.3]], "layer": [0, 0, 0, 0, 0, 0, 0, 0, 0, 0, 1, 1, 1, 1, 1, 1, 1, 1, 1, 1]}, "structure": {"lattice_angstrom": [[4.9048, 0.0, 0.0], [0.0, 5.3106, 0.0], [0.0, 0.0, 22.68]], "symbols": ["V", "F", "V", "F", "F", "F", "F", "F", "F", "F", "V", "F", "V", "F", "F", "F", "F", "F", "F", "F"], "positions_angstrom": [[0.004, 0.122, 9.033], [0.603, 5.24, 7.428], [2.449, 2.777, 9.033], [1.544, 1.139, 9.529], [4.01, 1.74, 8.534], [4.262, 0.235, 10.632], [3.347, 4.395, 8.534], [0.909, 3.795, 9.529], [1.849, 2.584, 7.428], [3.095, 2.89, 10.632], [-0.004, 2.493, 13.645], [0.643, 2.379, 12.047], [2.456, 5.148, 13.645], [1.558, 3.529, 14.145], [3.996, 4.13, 13.15], [4.301, 2.685, 15.25], [3.361, 1.475, 13.15], [0.895, 0.874, 14.145], [1.81, 5.034, 12.047], [3.056, 0.03, 15.25]], "layer": [0, 0, 0, 0, 0, 0, 0, 0, 0, 0, 1, 1, 1, 1, 1, 1, 1, 1, 1, 1]}, "run_times": ["r²SCAN+rVV10 single points, 2 runs (10 atoms): 6 to 13 s each on 16 vCPUs (AMD EPYC).", "r²SCAN+rVV10 relaxation of the lattice in the DFT code, 2 runs (20 atoms): 619 to 706 s each on 16 vCPUs (AMD EPYC).", "r²SCAN+rVV10 relaxation, 3 runs (10 to 20 atoms): 101 to 377 s each on 16 vCPUs (AMD EPYC, Intel Xeon).", "r²SCAN+rVV10 single points, 66 runs (20 atoms): 23 to 302 s each on 16 vCPUs (AMD EPYC, Intel Xeon).", "r²SCAN+rVV10 band edges, 4 runs (10 to 20 atoms): 26 to 120 s each on 16 vCPUs (AMD EPYC, Intel Xeon).", "HSE06 band edges, 2 runs (10 to 20 atoms): 1,093 to 4,110 s each on 16 vCPUs (Intel Xeon)."]}